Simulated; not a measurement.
{"formula": "CaRuIrAs2", "space_group": "I-4m2", "property": "Mössbauer parameters", "of": {"nucleus": "193Ir"}, "method": {"name": "r²SCAN", "program": "dft", "known_error": "These runs use's own PAW data, which differ from the ground state's."}, "notes": ["Spin–orbit coupling is left out, which can move the gradients at and beside Ir. In our tests it moved some heavy elements' by next to nothing, and Bi's in Bi₂Se₃ by over half."], "values": {"sites": {"Ir": {"isomer_shift_mm_per_s": -0.76, "quadrupole_splitting_mm_per_s": 1.66, "Vzz_1e21_V_per_m2": 10.8, "asymmetry": 0, "Vzz_axis": "along c"}}}, "structure": {"cell": {"a": 4.099, "c": 11.176}, "sites": [["Ca", "2a", 0, 0, 0], ["Ru", "2c", 0, 0.5, 0.25], ["Ir", "2d", 0, 0.5, 0.75], ["As", "4e", 0, 0, 0.3668]], "relaxed_in": "r²SCAN", "starting_structure": "a calculated one from the Alexandria database"}, "ground_state": {"method": "r²SCAN", "program": "dft", "energy_above_hull_meV_per_atom": 32, "magnetic_order": "none"}, "notes_on_the_results": {"notes": ["The parameters are for atoms at rest. Velocities are for the γ ray of 73 keV. The splitting has the sign of eQVzz, for the ground level's tabulated quadrupole moment Q of +751 mb (Stone, IAEA, INDC(NDS)-0833, 2021).", "By Löwdin's projections in the DFT code, Ir's d orbitals hold 8.14 electrons, and dxy + dx²−y² − (dxz + dyz)/2 − dz² is −0.17, with z along the axis of Vzz. These counts move charge from anions to cations, so they compare only between sites with like neighbours, and to about 0.03 electron. A positive imbalance makes Vzz more positive, but uneven p orbitals, which aren't counted, often outweigh it.", "The isomer shift is against Ir metal, from the density at the nucleus by a straight line that is fitted to the measured shifts of 7 sites. So few sites make the known error itself unsure, and five of them are complex ions, which we calculated in salts of our own choice."]}, "run_times": {"this_property": ["r²SCAN single point with electric field gradients (5 atoms, 4,000 k-points): 40 s on 4 vCPUs (Intel Xeon).", "r²SCAN single point with electric field gradients on a coarser k-mesh as a check (5 atoms, 1,944 k-points): 28 s on 4 vCPUs (Intel Xeon).", "r²SCAN single point (5 atoms, 864 k-points): 16 s on 4 vCPUs (AMD EPYC).", "Together these used 5.6 vCPU-minutes."]}}